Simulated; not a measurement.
{"material": "amorphous Ir₃₉Ti₃₃Zr₂₈", "family": "amorphous metals", "design": {"base": "Zr", "second": "Ti", "second_percent": 33, "third": "Ir", "third_percent": 39, "fourth": null, "fourth_percent": 0}, "nominal_atomic_percent": {"Ir": 39.0, "Ti": 33.0, "Zr": 28.0}, "method": "One cell of this glass, which learned potentials quenched from the melt and DFT then relaxed. One cell's values scatter about the glass's. So fast a quench leaves more disorder than a real glass has, and the composition may really crystallise or unmix. VASP then calculated the cells in r²SCAN at one k-point, without spin. A cell counts as relaxed if no force is over 0.15 eV/Å. For the moduli, our DFT code relaxed the atoms of this cell further, to a tolerance of 0.01 eV/Å, in r²SCAN at one k-point, at VASP's volume and with spin treated as in VASP. No atom moved by more than 0.07 Å. Our DFT code then relaxed the atoms again under each of six strains, at ±1%. A cell gives no moduli if an atom then moves by over 0.15 Å. One k-point is coarse for a metal, so a finer mesh could move the moduli either way. The moduli are Voigt's averages, an upper bound. Neighbours are counted within the mean of their solid-angle shells, and their means are over the atoms. The mean bond length averages each kind of bond's median. The formation energy is from the elements' crystals and molecules, whose runs had their own cutoff and k-meshes, with no correction.", "check_against_measurements": {"summary": "Against measurements on amorphous metals, this method's mean error, and its root-mean-square error in a change, were: density 3% high and 9% (31 cases); Young's modulus 9% low and 17% (58 cases, and 2 with no value). Over amorphous materials of all sorts, they were 1% high and 2% for 50 bond lengths, and 1% high and 13% for 53 coordination numbers. No formation energy or thermal conductivity was compared. Magnetisations were compared almost only for alloys rich in Fe, Co and Ni. The spins start parallel, so a dilute alloy can keep a moment here and really be no ferromagnet, as Co₄₅Y₅₅ did, with 0.12 T. Moduli for which DFT relaxed the atoms under strain, as here, weren't compared with measurements. In those that were, a learned potential proposed how the atoms shift, which relaxes them less fully, and so gives stiffer values. So this record's method is probably further below measured moduli, on average, than that comparison shows.", "properties": {"density": {"bar": "missed, with an error in a change of 9%, against a bar of 5.5% and 80% for predicting no change", "least_change_taken_as_resolved": "10%"}, "Young's modulus": {"bar": "unchecked", "least_change_taken_as_resolved": "22%"}}}, "atoms_in_the_cell": {"Ir": 40, "Ti": 34, "Zr": 29}, "density_g_per_cm3": 10.903, "youngs_modulus_gpa": 104.295, "mean_coordination": 12.233, "mean_bond_length_angstrom": 2.941, "formation_energy_ev_per_atom": -0.691, "bulk_modulus_gpa": 159.4, "shear_modulus_gpa": 37.491, "failures": [], "structure_from_the_learned_potential": {"cubic_cell_side_angstrom": 12.246, "positions_angstrom": {"Ir": [[6.51, 2.373, 10.08], [5.213, 10.41, 11.103], [8.118, 7.456, 9.81], [8.71, 3.564, 6.224], [4.926, 2.933, 2.002], [4.032, 8.5, 3.204], [10.163, 0.551, 9.329], [10.013, 8.646, 11.861], [9.93, 12.138, 4.908], [0.203, 12.036, 7.782], [8.243, 0.009, 2.546], [4.728, 6.162, 4.958], [8.508, 8.291, 4.188], [8.678, 5.463, 3.157], [10.318, 1.941, 1.238], [11.283, 4.027, 7.625], [6.103, 10.231, 3.185], [10.683, 8.457, 6.837], [9.255, 4.502, 0.476], [1.948, 3.75, 1.62], [0.828, 6.432, 1.272], [2.596, 11.402, 12.018], [2.988, 0.574, 4.034], [10.183, 4.505, 10.151], [2.754, 10.905, 7.364], [11.152, 10.06, 1.768], [0.304, 8.111, 4.906], [5.371, 5.947, 0.235], [1.923, 3.78, 8.491], [7.264, 10.865, 7.3], [9.186, 10.001, 9.392], [4.945, 1.977, 6.092], [6.166, 8.561, 0.99], [1.201, 11.606, 2.328], [11.123, 4.165, 4.691], [1.245, 3.671, 5.819], [7.591, 6.27, 5.695], [1.131, 7.66, 9.955], [4.527, 8.793, 7.532], [4.785, 4.967, 9.699]], "Ti": [[2.934, 1.365, 1.451], [11.064, 4.511, 2.227], [4.585, 0.707, 11.308], [8.331, 8.46, 7.064], [11.059, 6.321, 11.833], [4.052, 2.579, 9.005], [9.03, 2.694, 8.58], [10.175, 6.496, 5.074], [3.637, 4.439, 6.539], [2.122, 2.765, 11.091], [4.711, 3.515, 11.878], [12.166, 3.73, 12.173], [10.799, 7.936, 9.386], [7.651, 9.444, 11.422], [11.008, 0.031, 2.694], [6.927, 4.489, 1.641], [6.553, 7.019, 3.022], [9.609, 2.263, 11.134], [6.521, 11.336, 0.774], [7.844, 10.704, 4.825], [12.039, 2.253, 9.376], [5.569, 7.476, 10.621], [6.357, 9.385, 9.012], [10.583, 9.668, 4.292], [5.964, 8.47, 5.425], [8.12, 6.872, 0.49], [10.038, 11.076, 7.206], [0.323, 5.194, 9.699], [3.71, 10.907, 2.228], [8.469, 9.529, 1.992], [11.618, 10.777, 9.947], [3.256, 3.082, 4.079], [6.41, 3.473, 7.647], [1.424, 8.778, 2.802]], "Zr": [[2.516, 5.723, 11.563], [6.002, 6.426, 7.757], [7.616, 1.108, 6.288], [9.564, 11.567, 12.217], [9.11, 2.6, 3.611], [0.501, 2.251, 3.325], [0.178, 0.647, 12.241], [3.011, 6.636, 8.499], [7.451, 4.816, 10.616], [0.373, 6.179, 6.917], [2.297, 1.372, 6.622], [4.527, 11.058, 5.34], [5.811, 0.896, 3.395], [4.986, 12.167, 8.183], [9.208, 5.737, 7.889], [0.755, 9.243, 7.686], [7.567, 12.223, 9.956], [3.096, 9.6, 9.823], [3.88, 5.692, 2.392], [0.825, 11.195, 5.017], [10.775, 7.453, 2.269], [2.86, 8.052, 5.545], [3.504, 8.457, 0.535], [7.317, 1.853, 0.559], [1.15, 5.599, 3.864], [2.135, 0.284, 9.613], [11.108, 1.734, 6.307], [0.563, 9.138, 12.151], [6.252, 4.03, 4.616]]}}, "structure_relaxed_by_dft": {"cubic_cell_side_angstrom": 12.213, "positions_angstrom": {"Ir": [[6.447, 2.329, 10.09], [5.199, 10.394, 11.143], [8.16, 7.396, 9.91], [8.704, 3.64, 6.158], [4.965, 2.94, 2.018], [4.112, 8.488, 3.203], [10.128, 0.605, 9.228], [9.985, 8.606, 11.906], [10.226, 12.057, 4.873], [0.17, 11.95, 7.674], [8.291, 0.033, 2.52], [4.608, 6.036, 4.913], [8.422, 8.251, 4.102], [8.561, 5.381, 3.243], [10.235, 1.881, 1.236], [11.176, 4.143, 7.673], [6.221, 10.204, 3.151], [10.583, 8.455, 7.05], [9.254, 4.473, 0.56], [1.9, 3.656, 1.66], [0.899, 6.396, 1.383], [2.556, 11.366, 11.866], [3.049, 0.559, 3.984], [10.091, 4.716, 10.165], [2.679, 10.853, 7.179], [11.227, 9.868, 1.844], [0.292, 8.046, 4.99], [5.337, 5.898, 0.191], [1.958, 3.769, 8.558], [7.171, 10.78, 7.167], [9.201, 9.931, 9.326], [4.891, 1.981, 5.994], [6.128, 8.537, 0.98], [1.263, 11.582, 2.224], [11.028, 4.239, 4.632], [1.107, 3.657, 5.876], [7.438, 6.253, 5.663], [1.136, 7.683, 9.948], [4.632, 8.876, 7.487], [4.564, 4.917, 9.678]], "Ti": [[2.941, 1.372, 1.465], [11.198, 4.322, 2.192], [4.496, 0.674, 11.21], [8.25, 8.496, 6.963], [11.118, 6.342, 11.925], [4.064, 2.497, 8.945], [8.966, 2.791, 8.554], [10.03, 6.528, 5.215], [3.534, 4.401, 6.563], [2.185, 2.72, 11.071], [4.712, 3.454, 11.86], [12.111, 3.744, 12.074], [10.804, 7.786, 9.514], [7.669, 9.419, 11.404], [10.966, 12.113, 2.575], [6.927, 4.499, 1.592], [6.456, 6.992, 3.005], [9.634, 2.348, 11.112], [6.573, 11.313, 0.779], [7.98, 10.79, 4.757], [11.984, 2.351, 9.422], [5.546, 7.466, 10.62], [6.385, 9.4, 9.082], [10.615, 9.519, 4.327], [5.987, 8.49, 5.338], [8.096, 6.85, 0.47], [9.898, 11.124, 7.156], [0.301, 5.241, 9.712], [3.732, 10.824, 2.18], [8.563, 9.521, 1.95], [11.574, 10.757, 9.821], [3.321, 3.064, 4.059], [6.329, 3.538, 7.59], [1.378, 8.616, 2.773]], "Zr": [[2.485, 5.702, 11.525], [5.931, 6.482, 7.781], [7.553, 1.141, 6.366], [9.599, 11.51, 12.087], [9.161, 2.498, 3.653], [0.535, 2.141, 3.479], [0.15, 0.71, 12.18], [3.008, 6.696, 8.468], [7.338, 4.777, 10.549], [0.384, 6.167, 6.919], [2.268, 1.419, 6.566], [4.677, 11.11, 5.345], [5.824, 0.856, 3.323], [4.863, 12.032, 8.239], [9.013, 5.781, 7.894], [0.751, 9.209, 7.596], [7.579, 0.0, 9.814], [3.114, 9.621, 9.78], [3.789, 5.693, 2.343], [0.865, 11.169, 4.868], [10.678, 7.241, 2.394], [2.932, 8.139, 5.522], [3.447, 8.397, 0.499], [7.365, 1.852, 0.52], [1.213, 5.49, 3.916], [2.022, 0.343, 9.493], [11.011, 1.828, 6.374], [0.621, 9.298, 12.088], [6.263, 3.981, 4.571]]}}, "run_times": ["tight r²SCAN relaxation in our DFT code, 6 runs (97 to 103 atoms): 45 to 165 s each on 16 vCPUs (AMD EPYC, Intel Xeon).", "r²SCAN relaxations in our DFT code at a strain of each sign, 24 runs (97 to 103 atoms): 103 to 570 s each on 16 vCPUs (AMD EPYC, Intel Xeon)."]}